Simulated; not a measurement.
{"formula": "Rb2KUCl8", "space_group": "P2/m", "property": "refractive index and optical absorption", "method": {"name": "r²SCAN+U by independent particles, moved to HSE06's gap, without excitons, local fields, phonons or spin–orbit coupling", "program": "dft", "known_error": "We have no test on magnets, and in our tests on 54 other crystals with direct gaps over 1.2 eV, it missed the refractive index measured below the gap by 3% on average."}, "notes": ["Spin–orbit coupling, which is left out, splits a partly filled f shell, and may change the gap and this spectrum markedly.", "The onsets share the error of HSE06's gap. We have no test on such magnets, and in our tests on four magnetic dioxides of actinides HSE06 missed the measured gap by 0.3 eV on average.", "Coordinates of k are in the reciprocal axes of the conventional cell.", "The remaining notes are on the crystal's structure and ground state.", "The ground state's moments on uranium are the spins alone, without the orbital moments that spin–orbit coupling brings. The real moments on uranium, and their order, may be quite different, or they may vanish.", "In our tests on UO₂, CeO₂ and CeF₃, the gap in r²SCAN+U was about 1 to 3 eV too narrow (against the measured gaps in Chen and Kaltsoyannis, J. Phys. Chem. C 126, 11426, 2022; Lukens et al., Chemical Science, 2023; and Itoh et al., Journal of Luminescence, 2009).", "With spin–orbit coupling a gap in r²SCAN+U is usually too narrow, so it needn't be nearer the real one than the gap without.", "r²SCAN+U can choose the wrong magnetic order, or give one to a crystal that really has none."], "caution": "Some of these results are doubtful; see the notes after them.", "values": {"refractive_index_at_long_wavelengths": 1.64, "electronic_permittivity": 2.68, "refractive_index_at_589_nm": 1.81, "refractive_index_at_589_nm_by_polarisation": {"at 34° from c": 1.7, "at 35° from a": 1.85, "along b": 1.88}, "birefringence_at_long_wavelengths": 0.044, "birefringence_at_589_nm": 0.179, "abbe_number": null, "onset_of_direct_absorption_at_1_per_μm_eV": 2.13, "onset_above_band_gap_eV": 0.05, "onset_of_direct_absorption_at_10_per_μm_eV": 2.38, "direct_absorption_at_589_nm_per_μm": 0, "efficiency_of_an_ideal_solar_cell_0.5_μm_thick_by_direct_absorption_percent": 14.8}, "structure": {"cell": {"a": 6.08, "b": 9.555, "c": 7.891, "beta": 89.93}, "sites": [["Rb", "2i", 0, 0.2371, 0], ["K", "1g", 0.5, 0, 0.5], ["U", "1h", 0.5, 0.5, 0.5], ["Cl", "2m", 0.1605, 0, 0.2346], ["Cl", "2n", 0.276, 0.5, 0.2255], ["Cl", "4o", 0.2579, 0.3105, 0.6231]], "relaxed_in": "r²SCAN+U (U = 1 eV on uranium)", "starting_structure": "a calculated one from the Alexandria database"}, "ground_state": {"method": "r²SCAN+U", "program": "dft", "energy_above_hull_meV_per_atom": 84, "magnetic_order": "ferromagnetic", "kind_of_order_is_decided_in_this_method": false}, "notes_on_the_results": {"notes": ["Every transition is moved up by 1.07 eV, which makes the least direct gap 2.11 eV, as in HSE06. The band gap in HSE06 is 2.08 eV, and without phonons nothing is absorbed between the two.", "The transition across r²SCAN+U's least direct gap, at the zone-boundary point k = (0, 0.5, 0), is weak: its Kane energy 2|p|²/m is 0.02 eV, as a mean over polarisations. That is summed over the 2 transitions within about 0.03 eV of the lowest. No transition at that point up to 3.0 eV higher has a mean Kane energy of 1 eV.", "Some polarisation reaches 1 per μm at 2.11 eV, and at 2.29 eV all of them do, a spread of 0.18 eV. The first polarisation lies at 32° from c and the last at 3° from c, 35° apart.", "Up to 9 eV, the mean ε₂, smoothed by 0.1 eV, has 7 peaks, of which the lowest in energy and the most prominent are 0.87 at 2.4 eV, 1.6 at 4.4 eV, 3.1 at 6.1 eV and 2.4 at 8.3 eV.", "The mean index doesn't rise from 656 nm to 486, where it is 1.71 and 1.50, so it has no Abbe number.", "Sunlight (AM1.5G) offers 12.9 mA/cm² above the band gap of 2.08 eV, of which a film 500 nm thick on a mirror, with no reflection at its front, absorbs 9.1. With only the radiative loss of a perfect absorber with that gap, a film's efficiency would be 14.8%. That is as uncertain as the absorption near the edge.", "The shift exceeds the gap that it corrects, so the strength of the absorption near the edge is uncertain. Where that absorption is strong, the index is uncertain too, even at long wavelengths. In a magnet one shift for all transitions is crude, and those within an ion's own shell, which colour many such crystals, are missing. With uranium, spin–orbit coupling could lower the edge by anything from almost nothing to about 1.2 eV, and no value from this spectrum is corrected for that. If p, d or f levels of uranium form a band edge, spin–orbit coupling mixes them, which can brighten a weak or forbidden transition, though not one that parity forbids, and can shrink the spread between polarisations. r²SCAN+U misplaces the f levels of uranium, so the transitions from or to them are unreliable.", "The remaining notes are on the crystal's structure and ground state.", "The crystal's relaxation moved far from the starting structure.", "The magnetic order is undecided, since the lowest states are too close to rank with confidence."]}, "run_times": {"this_property": ["HSE06 single point with band energies (12 atoms, 24 k-points, bands at 6 k-points, spin-polarised): 8.4 min on 16 vCPUs (Intel Xeon).", "HSE06 single point with band energies (12 atoms, 24 k-points, bands at 6 k-points, spin-polarised): 4.7 min on 32 vCPUs (Intel Xeon).", "PBEsol+U single point, 2 runs (12 atoms, 8 k-points, spin-polarised): 28 to 36 s each on 4 vCPUs (Intel Xeon).", "PBEsol+U search for the lowest filling of the orbitals (12 atoms, 8 k-points, spin-polarised, light settings): 4.1 min on 4 vCPUs (Intel Xeon).", "r²SCAN+U single point with independent-particle optics, 2 runs (12 atoms, 80 k-points, spin-polarised): 61 s (1 k-point for the optics, 34 empty bands) and 13 min (90 empty bands, k·p interpolation between the k-points) on 16 vCPUs (Intel Xeon).", "Together these used 8.8 vCPU-hours."]}}